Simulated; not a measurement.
{"formula": "ScAu2Sn", "space_group": "Fm-3m", "property": "optical response and colour of a metal", "method": {"name": "r²SCAN", "program": "dft", "known_error": "In our tests on 21 metals, its reflectance near 633 nm missed the measured one by 4 percentage points in the median, but by 19 to 28 in copper, TiN and AuAl₂, and in an earlier test by 38 in VN."}, "notes": ["The spectrum is that of independent particles, without local fields or spin–orbit coupling. The free electrons' damping isn't calculated, but taken as 0.1 eV. The transitions between bands are smeared by 0.1 eV, and their lifetimes, which would smooth peaks and dips, are left out.", "A reflectance is a flat surface's at normal incidence, and the colour is that of its mirror reflection in daylight. They and ε are means over polarisations. The film is free-standing and has that mean ε, and the sunlight is AM1.5G. The sphere is far smaller than the wavelength, and a value for a range is a mean over photon energy.", "r²SCAN puts the filled d bands of Au too high, so any transitions from them begin too low, in a true metal by some tenths of an eV.", "The lowest plasmon is taken as the first energy at which ε₁ rises through zero with an ε₂ under 2, or under 5 if that zero is sharp. The strongest peak of energy loss can lie far higher. Over 8 eV ε₁ often grazes zero, so the plasmon can be many eV wide, and another zero could have counted. Its energy hasn't been tested against measurement."], "structure": {"cell": {"a": 6.795}, "sites": [["Sc", "4a", 0, 0, 0], ["Au", "8c", 0.25, 0.25, 0.25], ["Sn", "4b", 0.5, 0.5, 0.5]], "relaxed_in": "r²SCAN", "starting_structure": "a calculated one from the Alexandria database"}, "values": {"unscreened_plasma_energy_of_free_electrons_eV": 6.32, "lowest_plasmon_eV": 12.42, "interband_onset_eV": null, "reflectance_percent": {"450 nm": 52, "550 nm": 63, "633 nm": 66, "650 nm": 66}, "permittivity_at_633_nm": {"ε1": -11, "ε2": 19}, "interband_ε2": {"0.5 eV": 32, "0.75 eV": 28, "1 eV": 35, "1.25 eV": 46, "1.5 eV": 34, "2 eV": 18, "3 eV": 9.9, "5 eV": 7.7}, "plasmonic_quality_−ε1/ε2_at_633_nm": 0.59, "colour_CIELAB": {"L*": 83, "a*": -1, "b*": 10, "C*": 10}, "sunlight_absorbed_by_an_opaque_piece_percent": 33, "daylight_through_a_10_nm_film_percent": 27, "absorption_of_a_small_sphere_in_water_um2_per_um3": {"400 to 700 nm": 20, "700 to 1350 nm": 3.6}, "mean_interband_ε2_from_800_to_2500_nm": 35}, "ground_state": {"method": "r²SCAN", "program": "dft", "energy_above_hull_meV_per_atom": 108, "magnetic_order": "none"}, "notes_on_the_results": {"notes": ["The mean ε₁ first rises through zero at 3.24 eV, but with an ε₂ of 10 that is too damped to count as a plasmon. The lowest zero that is sharp, or has little loss, is the plasmon at 12.42 eV.", "Up to 8 eV, the mean ε₂ of the transitions between bands has local peaks of 46 at 1.2 eV and 13 at 3.5 eV. It is already over 1 at 0.3 eV, the lowest energy that is looked at, so no onset is given. A clear window, in which it stays under 1 just above the plasmon, is looked for only where the plasmon lies under 5 eV.", "Between 0.5 and 5 eV, a small sphere of it in water absorbs with its most prominent peak at 3.12 eV, where its cross-section for each volume is 32 μm² per μm³ and ε is −1.2 + 9.8i. By 5 eV that cross-section has risen further, to 69. The sphere's plasmon needs ε₁ near −3.5 and a small ε₂."]}, "run_times": {"this_property": ["r²SCAN single point with independent-particle optics (4 atoms, 9×9×9 k-mesh, 61 bands, k·p interpolation between the k-points): 23 s on 4 vCPUs (Intel Xeon)."]}}